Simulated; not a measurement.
{"formula": "Cd2(AsO4)F", "space_group": "C2/c", "property": "elastic stiffness", "method": {"name": "r²SCAN, from the stresses under strains of about 1% with the atoms relaxed, at 0 K", "program": "dft", "known_error": "In our tests of r²SCAN on semiconductors and insulators without moments, the bulk modulus was typically 6% from the measured one (167 crystals), and the shear modulus 4%, mostly too high (57)."}, "notes": ["The constants are the independent ones, in Voigt's notation, with x along a and y in the plane of a and b.", "The first three moduli are a polycrystal's, as Hill's means of Reuss's and Voigt's bounds, and they give the sound speeds and the Debye temperature. The hydrostatic bulk modulus is a single crystal's, in the limit of zero pressure. The minimum conductivity is Cahill's estimate of what vibrations alone would carry in the same solid fully disordered, at high temperature, and isn't the crystal's.", "An elastically stable crystal can still have unstable vibrations.", "The remaining notes are on the crystal's structure and ground state.", "The gap in r²SCAN is typically 20 to 30% too narrow, by our tests."], "structure": {"cell": {"a": 14.292, "b": 6.872, "c": 10.762, "beta": 120.62}, "sites": [["Cd", "8f", 0.0513, 0.2413, 0.4893], ["Cd", "8f", 0.153, 0.395, 0.8478], ["As", "8f", 0.1771, 0.0929, 0.3073], ["O", "8f", 0.0824, 0.0332, 0.1365], ["O", "8f", 0.1305, 0.2872, 0.3565], ["O", "8f", 0.1937, 0.0879, 0.9228], ["O", "8f", 0.2049, 0.3508, 0.6846], ["F", "8f", 0.0114, 0.4156, 0.8894]], "relaxed_in": "r²SCAN", "starting_structure": "a measured one from the Crystallography Open Database"}, "values": {"bulk_modulus_GPa": 93.7, "shear_modulus_GPa": 31.2, "young_modulus_GPa": 84.2, "poisson_ratio": 0.35, "elastically_stable": true, "elastic_constants_GPa": {"C11": 132, "C12": 73.1, "C13": 76.0, "C22": 159, "C23": 63.1, "C33": 130, "C44": 33.4, "C55": 34.7, "C66": 24.1, "C15": -6.8, "C25": -3.1, "C35": 9.9, "C46": 2.2}, "density_g_per_cm3": 5.59, "hydrostatic_bulk_modulus_GPa": 93.4, "bulk_modulus_bounds_GPa": [93.4, 93.9], "shear_modulus_bounds_GPa": [30.0, 32.4], "universal_anisotropy_index": 0.4, "bulk_over_shear_modulus": 3.0, "young_moduli_along_x_y_z_GPa": [73.7, 113, 76.9], "linear_compressibilities_along_x_y_z_per_TPa": [3.49, 3.0, 4.22], "longitudinal_sound_speed_km_per_s": 4.92, "transverse_sound_speed_km_per_s": 2.36, "mean_sound_speed_km_per_s": 2.66, "debye_temperature_K": 326, "minimum_lattice_thermal_conductivity_W_per_m_K": 0.91}, "ground_state": {"method": "r²SCAN", "program": "dft", "energy_above_hull_meV_per_atom": 0, "magnetic_order": "none"}, "run_times": {"this_property": ["r²SCAN relaxation in a fixed cell for the elastic constants, 9 runs (32 atoms, 48 k-points): from 31 s (3 steps) to 1.8 min (5 steps) on 16 vCPUs (Intel Xeon), summing to 8.5 min."]}}